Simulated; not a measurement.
{"formula": "HfOS", "space_group": "P2_13", "property": "shifts of the vibrations at Γ with pressure", "method": {"name": "harmonic modes at Γ, from force constants by perturbation theory in r²SCAN, in cells with 2% less and more volume, with the shape and atoms relaxed", "program": "The DFT code, with our own scripts for the modes and their slopes", "known_error": "In our tests on 14 insulators without moments, half of 62 measured slopes, all under 10 cm⁻¹ per GPa, were met within 0.4, and nine in ten within 1.1."}, "notes": ["A Grüneisen parameter is −d ln ν/d ln V, and a slope is that times the frequency over the bulk modulus, both at zero pressure and 0 K.", "In our tests, two codes' Grüneisen parameters differed by up to 0.15 for lines above 170 cm⁻¹, and mostly by up to 0.4 for those from 90 to 150, and none under 90 was compared. For a line near 90 cm⁻¹ that pressure softens fast, they were −5.9 and −4.4.", "Polar modes are taken at their transverse frequencies.", "The values leave out spin–orbit coupling.", "The remaining notes are on the crystal's structure and ground state.", "The gap in r²SCAN is typically 20 to 30% too narrow, by our tests.", "With spin–orbit coupling a gap in r²SCAN is usually too narrow, so it needn't be nearer the real one than the gap without."], "caution": "The crystal's structure or ground state is in some doubt; see the notes after the results.", "values": {"highest_mode_slope_cm-1_per_GPa": 5.4, "highest_mode_gruneisen_parameter": 1.37, "least_gruneisen_parameter_of_modes_from_50_cm-1": -0.05, "modes": [{"frequency_cm-1": 108, "symmetry": "E", "allowed_in": "Raman", "gruneisen_parameter": 0.8, "slope_cm-1_per_GPa": 0.6, "kinetic_energy_and_motion": "Hf 96%"}, {"frequency_cm-1": 123, "symmetry": "A", "allowed_in": "Raman", "gruneisen_parameter": 1.4, "slope_cm-1_per_GPa": 1.2, "kinetic_energy_and_motion": "Hf 96%"}, {"frequency_cm-1": 133, "symmetry": "T", "allowed_in": "Raman and infrared", "gruneisen_parameter": 1.0, "slope_cm-1_per_GPa": 0.9, "kinetic_energy_and_motion": "Hf 97%"}, {"frequency_cm-1": 196, "symmetry": "T", "allowed_in": "Raman and infrared", "gruneisen_parameter": 0.82, "slope_cm-1_per_GPa": 1.1, "kinetic_energy_and_motion": "Hf 78%"}, {"frequency_cm-1": 237, "symmetry": "T", "allowed_in": "Raman and infrared", "gruneisen_parameter": 0.44, "slope_cm-1_per_GPa": 0.7, "kinetic_energy_and_motion": "S 45%, O 32%, Hf 24%"}, {"frequency_cm-1": 250, "symmetry": "T", "allowed_in": "Raman and infrared", "gruneisen_parameter": 2.34, "slope_cm-1_per_GPa": 3.9, "kinetic_energy_and_motion": "S 84%"}, {"frequency_cm-1": 256, "symmetry": "A", "allowed_in": "Raman", "gruneisen_parameter": -0.05, "slope_cm-1_per_GPa": -0.1, "kinetic_energy_and_motion": "O 50%, S 46%"}, {"frequency_cm-1": 259, "symmetry": "E", "allowed_in": "Raman", "gruneisen_parameter": 2.13, "slope_cm-1_per_GPa": 3.6, "kinetic_energy_and_motion": "S 96%"}, {"frequency_cm-1": 280, "symmetry": "T", "allowed_in": "Raman and infrared", "gruneisen_parameter": 0.91, "slope_cm-1_per_GPa": 1.7, "kinetic_energy_and_motion": "S 88%"}, {"frequency_cm-1": 319, "symmetry": "A", "allowed_in": "Raman", "gruneisen_parameter": 0.14, "slope_cm-1_per_GPa": 0.3, "kinetic_energy_and_motion": "S 51%, O 49%"}, {"frequency_cm-1": 366, "symmetry": "T", "allowed_in": "Raman and infrared", "gruneisen_parameter": 0.76, "slope_cm-1_per_GPa": 1.8, "kinetic_energy_and_motion": "O 50%, S 48%"}, {"frequency_cm-1": 515, "symmetry": "E", "allowed_in": "Raman", "gruneisen_parameter": 1.75, "slope_cm-1_per_GPa": 6.0, "kinetic_energy_and_motion": "O 93%; stretches Hf–O"}, {"frequency_cm-1": 525, "symmetry": "T", "allowed_in": "Raman and infrared", "gruneisen_parameter": 1.7, "slope_cm-1_per_GPa": 5.9, "kinetic_energy_and_motion": "O 93%; stretches Hf–O"}, {"frequency_cm-1": 597, "symmetry": "T", "allowed_in": "Raman and infrared", "gruneisen_parameter": 1.37, "slope_cm-1_per_GPa": 5.4, "kinetic_energy_and_motion": "O 92%; stretches Hf–O"}], "bulk_modulus_GPa": 151}, "structure": {"cell": {"a": 5.681}, "sites": [["Hf", "4a", 0.32, 0.32, 0.32], ["O", "4a", 0.9048, 0.9048, 0.9048], ["S", "4a", 0.5812, 0.5812, 0.5812]], "relaxed_in": "r²SCAN", "starting_structure": "a calculated one from the Materials Project"}, "ground_state": {"method": "r²SCAN", "program": "dft", "energy_above_hull_meV_per_atom": 0, "magnetic_order": "none"}, "notes_on_the_results": {"notes": ["A separate calculation of its harmonic spectrum, by frozen waves, found no imaginary mode at its own wavevectors.", "The remaining notes are on the crystal's structure and ground state.", "Learned potentials relaxed some other structures of this formula and put them higher, and DFT didn't calculate them, so one may still be lower."]}, "run_times": {"this_property": ["r²SCAN relaxation in a fixed cell (12 atoms, 250 k-points, 1 step): 19 s on 4 vCPUs (AMD EPYC).", "r²SCAN relaxation in a fixed cell, 2 runs (12 atoms, 250 k-points, 4 steps): 14 to 19 s each on 16 vCPUs (Intel Xeon).", "r²SCAN DFPT Γ-point phonons with their ground state, 3 runs (12 atoms, 54 k-points): 32 to 38 s each on 16 vCPUs (Intel Xeon), summing to 1.7 min.", "Together these used 37 vCPU-minutes."]}}